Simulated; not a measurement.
{"material": "amorphous SiO₂/largely crystalline HfO₂ with an oxide layer of 75% Ba and 25% Yb", "family": "dipole layers between amorphous silica and largely crystalline hafnia", "design": {"dopant": "Yb", "codopant": "Ba", "share": 75}, "added_cations_1e14_per_cm2": {"Ba": 5.44, "Yb": 1.81}, "method": "Learned potentials made this structure. NEP89 quenched the two films, and PET-MAD relaxed them, and then, with every mass set to 25 u, melted the middle of the stack at 5000 K, held it at 3200 K for 4.5 ps, cooled it to 1400 K in 9 ps and then to 100 K, and relaxed it. r²SCAN in VASP at 420 eV (PAW, Γ point, dipole correction) then relaxed it for up to 12 steps, towards 0.12 eV/Å. Atoms tagged 0 stayed where the potentials put them, and those tagged 2 moved as one body. A threshold shift is the vacuum step of a blank, which is the same stack with a layer of HfO₂, less this stack's. The learned potential is poor for open 4f shells, so it melted Lu in place of Yb, and only the DFT relaxation tells the two apart. There Yb is trivalent, with its 4f electrons held in the core, so their levels are left out of the gap. Our DFT code has no PAW file of Eu, Gd or Yb with 4f in the core, so VASP calculated these cells. The undoped ones are our DFT code's.", "check_against_measurements": "This method missed its check: for six elements, differences between mean shifts were 0.32 V off, where 0.25 was allowed and predicting no change gives 0.44. That supports a large change's direction, and not its size. The other quantities are unchecked. No measured shift was compared for Ba. No measured shift was compared for Yb.", "limits": "There is no silicon channel, gate metal or fixed charge, and the layer was put at the interface by hand. The potentials have no explicit long-range electrostatics. PET-MAD's energies favour large dipoles more than r²SCAN's do, so it probably exaggerates differences between layers. The slab's free faces can set its gap. The melt's height is fixed by an assumed volume for each oxide, which the added thickness mostly repeats.", "note": "This is one small glass. Its step scatters from glass to glass by 0.6 to 1.2 V, depending on the layer, so only the mean of many is a prediction. A state's shares are of its weight inside VASP's PAW spheres, and another division would give other shares.", "zero_of_the_shifts": "The blank only adds HfO₂ to HfO₂, which should shift nothing, yet its vacuum step lies 0.26 ± 0.05 V from that of the stack with no layer, for an unknown cause. So the zero of these shifts is unsure by about that much, and those from the blank were mostly more negative than the measured ones.", "threshold_shift_of_all_cells_V": {"mean": -1.179, "standard_error": 0.086, "cells": 127, "mean_from_the_stack_with_no_layer": -0.911}, "r2SCAN": {"vacuum_step_hafnia_less_silica_eV": -1.851, "slab_gap_eV": 3.532, "highest_filled_state_shares": {"O": 0.88, "Si": 0.0, "Hf": 0.01, "Ba": 0.11, "Yb": 0.0}, "lowest_empty_state_shares": {"O": 0.16, "Si": 0.0, "Hf": 0.83, "Ba": 0.0, "Yb": 0.0}, "threshold_shift_V": 0.28, "largest_force_left_eV_per_angstrom": 0.429, "dopants": {"Ba": {"effective_coordination_number": 5.21, "oxygen_bond_angstrom": 2.647, "share_of_its_oxygens_on_Si": 0.52, "share_of_its_oxygens_on_Hf": 0.48}, "Yb": {"effective_coordination_number": 4.79, "oxygen_bond_angstrom": 2.17, "share_of_its_oxygens_on_Si": 0.5, "share_of_its_oxygens_on_Hf": 0.5}}, "Si_O_Si_bridges": 43, "oxygens_on_one_Si": 10, "O_O_bonds": 0}, "structure_from_the_learned_potentials": {"cell_angstrom": [10.5, 10.5, 29.0], "elements": "O Si Si O O Si Si O O Si O O O O O O Si Si O O O O O Si O O O O O Si O O Si Si Si O O O O O Si O Si O O Si O Si O O O O O O Si Si Si O Si O Si O O O O O Si Si Si O O O O O O O Hf O O Hf Hf O Hf O Hf O O Hf O O O Hf O O Hf O Hf O O Hf O O O O Hf O O O Hf Hf O O O Hf O Hf O Hf O O O Hf O Hf O Hf O O O Hf O O Hf O O Hf O Hf O O O Hf O O O Ba O Ba Ba O O O Ba O O Yb Yb O O Ba Ba", "tags": "01110110100100100000110011110000010110001101001101000110001101001101100012212112121121211212222111121122221221122221211121122112121112212211212211111111111111111", "positions_angstrom": [[3.617, 1.126, 7.188], [0.024, 2.979, 10.641], [8.472, 2.202, 12.883], [8.091, 0.844, 10.076], [2.63, 7.328, 5.362], [6.948, 5.998, 11.746], [2.837, 2.164, 11.31], [6.095, 4.151, 5.599], [7.01, 6.658, 13.223], [1.507, 3.139, 5.985], [9.418, 0.23, 5.816], [1.798, 8.262, 9.746], [2.141, 4.634, 5.746], [0.182, 6.115, 5.808], [6.136, 2.904, 9.968], [10.441, 2.784, 5.652], [6.279, 2.517, 5.789], [1.749, 6.162, 6.138], [7.219, 9.412, 6.667], [8.988, 1.961, 7.739], [2.623, 1.111, 12.478], [9.44, 3.034, 11.866], [2.459, 2.173, 5.088], [8.832, 9.543, 6.768], [6.311, 4.535, 12.158], [4.384, 8.661, 10.75], [0.111, 6.62, 10.796], [1.888, 7.574, 12.38], [9.32, 8.074, 6.372], [2.61, 7.685, 8.457], [4.846, 8.746, 6.129], [6.202, 2.205, 7.388], [6.778, 5.261, 6.589], [9.344, 9.634, 12.676], [9.443, 6.507, 6.744], [0.026, 1.605, 9.787], [6.866, 2.082, 12.337], [1.699, 2.822, 7.58], [9.465, 6.393, 8.375], [7.808, 2.2, 5.337], [0.357, 8.804, 15.453], [5.821, 6.579, 10.739], [3.26, 8.761, 5.905], [10.139, 4.266, 9.736], [5.09, 1.649, 5.072], [9.194, 1.832, 6.114], [3.022, 1.671, 9.75], [0.98, 7.964, 11.13], [9.324, 9.931, 8.267], [8.236, 5.805, 10.796], [3.969, 6.852, 8.771], [2.619, 8.9, 7.383], [6.53, 4.688, 8.089], [10.405, 9.187, 11.52], [5.877, 3.129, 11.537], [3.077, 2.262, 8.216], [6.088, 8.315, 7.035], [6.265, 6.781, 6.544], [9.59, 5.784, 9.879], [1.544, 3.207, 11.283], [3.602, 1.123, 5.558], [4.281, 2.907, 11.767], [8.343, 5.433, 6.245], [1.749, 6.509, 7.745], [9.285, 0.75, 13.032], [1.319, 10.1, 15.266], [5.746, 3.326, 8.466], [9.218, 0.925, 8.996], [5.02, 7.6, 9.777], [5.972, 8.356, 8.668], [3.092, 10.142, 5.055], [4.138, 3.494, 8.316], [3.773, 1.2, 18.882], [0.237, 7.9, 21.922], [0.286, 9.651, 23.876], [9.578, 6.565, 19.025], [1.652, 9.65, 22.401], [4.268, 9.402, 19.905], [7.097, 7.976, 18.345], [6.9, 2.643, 22.42], [0.334, 7.893, 19.776], [5.489, 0.898, 21.931], [7.902, 2.685, 18.781], [1.438, 9.811, 20.324], [9.492, 4.394, 23.512], [4.59, 10.183, 14.507], [8.344, 9.647, 23.942], [0.256, 4.33, 19.64], [3.954, 3.887, 18.434], [8.012, 4.393, 22.133], [6.807, 6.098, 20.236], [6.9, 6.144, 22.42], [3.087, 9.648, 23.936], [8.346, 6.147, 23.942], [1.651, 2.649, 22.399], [6.778, 9.703, 20.308], [5.693, 7.901, 19.842], [9.06, 1.152, 18.084], [9.842, 8.831, 14.073], [6.904, 9.645, 22.415], [1.314, 4.039, 18.004], [9.286, 2.605, 20.172], [5.53, 2.643, 23.892], [5.485, 4.392, 21.933], [1.65, 6.15, 22.401], [2.766, 7.9, 22.117], [9.539, 9.528, 19.447], [8.015, 7.895, 22.128], [9.49, 7.896, 23.511], [5.247, 4.626, 19.69], [1.358, 0.909, 18.123], [5.486, 7.889, 21.933], [8.345, 2.643, 23.945], [9.492, 0.896, 23.51], [5.531, 6.141, 23.892], [5.264, 10.489, 16.326], [0.235, 4.398, 21.92], [5.416, 0.692, 19.855], [8.366, 2.9, 14.306], [6.603, 4.367, 18.181], [0.288, 2.649, 23.877], [2.699, 2.54, 17.604], [9.092, 4.213, 18.23], [4.233, 4.397, 23.514], [5.53, 9.645, 23.883], [2.721, 9.856, 18.642], [1.301, 6.062, 20.275], [2.769, 0.897, 22.115], [6.381, 2.61, 20.195], [4.234, 7.896, 23.514], [1.92, 2.596, 15.666], [1.609, 8.216, 18.311], [0.068, 0.956, 19.76], [2.765, 4.402, 22.118], [0.286, 6.147, 23.878], [8.177, 9.706, 17.917], [0.24, 0.903, 21.92], [4.235, 0.896, 23.512], [4.227, 1.711, 16.258], [1.328, 2.629, 20.263], [8.017, 0.896, 22.125], [7.914, 6.008, 18.109], [3.088, 2.648, 23.928], [3.088, 6.15, 23.933], [3.844, 5.778, 14.726], [1.579, 5.401, 13.789], [7.765, 6.368, 16.166], [6.065, 4.565, 15.01], [4.181, 7.946, 13.287], [0.984, 7.346, 15.504], [4.036, 9.267, 17.197], [7.824, 9.134, 12.646], [10.101, 1.686, 15.796], [4.45, 6.438, 19.283], [6.545, 0.737, 18.101], [2.832, 0.943, 14.57], [7.892, 8.028, 14.753], [9.631, 9.113, 16.557], [7.091, 9.581, 16.02], [6.153, 10.411, 10.961], [2.786, 6.239, 17.222]]}, "structure_after_r2SCAN": {"cell_angstrom": [10.5, 10.5, 29.0], "elements": "O Si Si O O Si Si O O Si O O O O O O Si Si O O O O O Si O O O O O Si O O Si Si Si O O O O O Si O Si O O Si O Si O O O O O O Si Si Si O Si O Si O O O O O Si Si Si O O O O O O O Hf O O Hf Hf O Hf O Hf O O Hf O O O Hf O O Hf O Hf O O Hf O O O O Hf O O O Hf Hf O O O Hf O Hf O Hf O O O Hf O Hf O Hf O O O Hf O O Hf O O Hf O Hf O O O Hf O O O Ba O Ba Ba O O O Ba O O Yb Yb O O Ba Ba", "tags": "01110110100100100000110011110000010110001101001101000110001101001101100012212112121121211212222111121122221221122221211121122112121112212211212211111111111111111", "positions_angstrom": [[3.617, 1.126, 7.188], [0.063, 2.949, 10.609], [8.508, 2.106, 12.795], [8.104, 0.838, 10.089], [2.63, 7.328, 5.362], [6.921, 5.902, 11.6], [2.856, 2.064, 11.252], [6.095, 4.151, 5.599], [6.843, 6.698, 12.992], [1.507, 3.139, 5.985], [9.418, 0.23, 5.816], [1.907, 8.298, 9.75], [2.141, 4.634, 5.746], [0.182, 6.115, 5.808], [6.128, 2.841, 9.944], [10.441, 2.784, 5.652], [6.279, 2.517, 5.789], [1.749, 6.162, 6.138], [7.219, 9.412, 6.667], [8.988, 1.961, 7.739], [2.612, 0.868, 12.261], [9.484, 3.008, 11.843], [2.459, 2.173, 5.088], [8.832, 9.543, 6.768], [6.338, 4.447, 12.109], [4.576, 8.409, 10.918], [0.155, 6.646, 10.743], [1.972, 7.467, 12.321], [9.32, 8.074, 6.372], [2.61, 7.685, 8.457], [4.846, 8.746, 6.129], [6.202, 2.205, 7.388], [6.778, 5.261, 6.589], [9.485, 9.589, 12.462], [9.443, 6.507, 6.744], [0.051, 1.577, 9.763], [6.902, 2.019, 12.301], [1.699, 2.822, 7.58], [9.465, 6.393, 8.375], [7.808, 2.2, 5.337], [0.623, 8.623, 15.124], [5.902, 6.278, 10.413], [3.26, 8.761, 5.905], [10.243, 4.267, 9.729], [5.09, 1.649, 5.072], [9.194, 1.832, 6.114], [3.046, 1.614, 9.704], [1.084, 7.936, 11.095], [9.324, 9.931, 8.267], [8.32, 5.724, 10.823], [3.969, 6.852, 8.771], [2.619, 8.9, 7.383], [6.53, 4.688, 8.089], [10.612, 9.242, 11.369], [5.891, 3.039, 11.509], [3.077, 2.262, 8.216], [6.088, 8.315, 7.035], [6.265, 6.781, 6.544], [9.641, 5.77, 9.866], [1.587, 3.132, 11.284], [3.602, 1.123, 5.558], [4.304, 2.754, 11.791], [8.343, 5.433, 6.245], [1.749, 6.509, 7.745], [9.34, 0.673, 12.868], [1.706, 9.817, 14.88], [5.746, 3.326, 8.466], [9.216, 0.922, 8.998], [5.082, 7.486, 9.754], [5.972, 8.356, 8.668], [3.092, 10.142, 5.055], [4.138, 3.494, 8.316], [4.132, 1.212, 18.368], [0.665, 7.878, 21.282], [0.713, 9.63, 23.237], [10.008, 6.536, 18.466], [2.079, 9.628, 21.762], [4.741, 9.35, 19.101], [7.51, 7.896, 17.773], [7.328, 2.621, 21.78], [0.742, 7.896, 19.163], [5.917, 0.876, 21.292], [8.319, 2.663, 18.204], [1.897, 9.804, 19.701], [9.92, 4.372, 22.872], [5.17, 10.408, 13.832], [8.772, 9.625, 23.302], [0.635, 4.315, 19.065], [4.351, 3.872, 17.884], [8.439, 4.371, 21.494], [7.24, 6.054, 19.638], [7.328, 6.122, 21.78], [3.515, 9.626, 23.296], [8.774, 6.125, 23.302], [2.079, 2.627, 21.759], [7.209, 9.691, 19.645], [6.122, 7.848, 19.228], [9.454, 1.09, 17.606], [9.992, 8.775, 13.846], [7.331, 9.623, 21.776], [1.682, 4.009, 17.434], [9.707, 2.6, 19.596], [5.958, 2.621, 23.253], [5.912, 4.371, 21.294], [2.078, 6.128, 21.762], [3.194, 7.878, 21.478], [9.939, 9.516, 19.023], [8.443, 7.873, 21.489], [9.918, 7.874, 22.872], [5.672, 4.593, 19.102], [1.74, 0.883, 17.53], [5.914, 7.867, 21.293], [8.773, 2.621, 23.306], [9.92, 0.875, 22.871], [5.959, 6.12, 23.253], [5.779, 10.676, 15.675], [0.663, 4.376, 21.281], [5.808, 0.683, 19.228], [8.415, 2.685, 14.277], [7.013, 4.325, 17.602], [0.715, 2.627, 23.238], [3.066, 2.539, 17.097], [9.508, 4.189, 17.668], [4.661, 4.375, 22.874], [5.958, 9.624, 23.243], [3.12, 9.868, 17.974], [1.734, 6.048, 19.65], [3.196, 0.876, 21.476], [6.802, 2.589, 19.604], [4.661, 7.874, 22.874], [2.238, 2.481, 15.2], [2.025, 8.237, 17.71], [0.475, 0.928, 19.173], [3.192, 4.38, 21.478], [0.714, 6.125, 23.239], [8.523, 9.676, 17.518], [0.667, 0.881, 21.28], [4.663, 0.874, 22.873], [4.663, 1.866, 15.733], [1.754, 2.61, 19.644], [8.445, 0.874, 21.486], [8.344, 5.949, 17.56], [3.516, 2.626, 23.289], [3.516, 6.128, 23.294], [3.979, 5.599, 14.53], [1.729, 5.152, 13.552], [8.124, 6.242, 15.65], [6.154, 4.335, 14.917], [4.151, 7.895, 13.418], [1.153, 7.128, 15.151], [4.332, 9.56, 16.356], [8.019, 8.985, 12.342], [10.458, 1.437, 15.307], [4.9, 6.388, 18.692], [6.935, 0.804, 17.524], [3.157, 0.792, 14.25], [8.018, 7.899, 14.329], [10.044, 9.048, 16.314], [7.484, 9.553, 15.604], [6.157, 10.31, 11.005], [3.049, 6.128, 16.854]]}, "run_times": ["melt and quench of 2 cells with the learned potential PET-MAD, 64 runs (161 atoms): 2,278 to 5,481 s each on 4 vCPUs (AMD EPYC, Intel Xeon).", "r²SCAN relaxation in VASP, 127 runs (161 atoms): 1,347 to 9,140 s each on 16 vCPUs (AMD EPYC, Intel Xeon).", "HSE06 single point in VASP, 4 runs (161 atoms): 1,898 to 2,344 s each on 16 vCPUs (AMD EPYC)."]}